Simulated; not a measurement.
{"material": "A free film of polar orthorhombic (Pca2₁) HfO2 with (011) faces, 12 layers of cations thick, at its crystal's own lattice, with 3 × (H2O taken up) on each face of the cell, with 1 × (H⁺ taken off on the polarisation's positive face and H⁺ added on its negative one) in the cell", "series": ["A free film of polar orthorhombic (Pca2₁) HfO2 with (011) faces, at its crystal's own lattice, with 3 × (H2O taken up) on each face of the cell, with 1 × (H⁺ taken off on the polarisation's positive face and H⁺ added on its negative one) in the cell. What changes is the thickness.", "A free film of a compound in the phase polar orthorhombic (Pca2₁) with (011) faces, 12 layers of cations thick, at its crystal's own lattice, with 3 × (H2O taken up) on each face of the cell, with 1 × (H⁺ taken off on the polarisation's positive face and H⁺ added on its negative one) in the cell. What changes is the compound."], "method": "Plane-wave PAW DFT in VASP 6.6.1, with static nuclei and a 600 eV cutoff, on a neutral periodic film of Hf24O54H12 with 14 Å of vacuum and a dipole correction. It was cut from the crystal's r²SCAN+rVV10 structure (indexed on a cell of 5.225, 5.015 and 5.038 Å at 90.0°, 90.0° and 90.0°), with a face of 5.225 × 7.108 Å at 90.0°. Energies are on a 2×1 k-mesh that is shifted off Γ. Levels are on a 2×2 one with Γ, which can miss a band's edge, and so are HSE06's energies, as differences from r²SCAN+rVV10's. One-shot HSE06 is HSE06's energy and levels on r²SCAN+rVV10's orbitals, without self-consistency. There is no vibrational energy, substrate or electrode. The learned potential PET-MAD, with an electrostatic term of ours, relaxed 1334 arrangements of a face on 1 cut of the crystal, with the inside held, and then 48 whole films. It also relaxed 5 starts made from the forms that like films take at another thickness or strain, in a smaller cell or in a like compound. With steps from PET-MAD, r²SCAN+rVV10 relaxed 6 structures, and this is the lowest that keeps the phase. The others ended +0.03, +0.07, +0.12, +0.14 and +0.19 eV from it. No larger cell was searched, and no other phase unless this film or a like one fell into it. Every atom was free, with no symmetry. The other functionals' values are single points on that structure and on its crystal's. By our own marks, a film keeps its phase if at most a twentieth of its middle layers' bonds break, as few are new, and as vectors they lie within 0.35 Å of the crystal's on average. A bond that moves by over 1.2 Å counts as broken.", "known_errors": ["We have no measured energy for this sort of ending.", "The crystals' ionisation energies in HSE06, one-shot or self-consistent, against 9 from photoemission on oxides and GaN: 7% off on average (our mark is 10%), and 3 are too large in size; the changes between them are 71% off (mark 50%), and 24 of 27 go the right way. This missed our marks.", "A search with twice the effort, from another seed, found a lower form, by over 0.02 J/m², in 3 of 34 films with an ending or moved ions that keep their phase. The largest gain was 0.09 J/m², or 8% of their mean surface energy.", "The records give the forms so found, but a film with no such start may have missed as much.", "With hydrogen on the faces, the levels depend on which of several nearly tied arrangements is lowest. In 33 of our first 94 watered films with several forms, those within 0.1 eV of each other differed by over 0.5 eV in the vacuum's step, and by up to 1.9 eV, or 30% of an ionisation energy.", "In PBEsol, Quantum ESPRESSO's energies for each area differ from VASP's by 1.1% on average, in 82 of our bare films.", "On average over the 348 of our bare HfO2 films that had both, one-shot HSE06 differs from self-consistent HSE06 by 0.3% in the energy for each area, +0.05 eV (+0.6%) in the ionisation energy and +0.13 eV (+2.5%) in the gap.", "Another code, our DFT code, with its own PAW files, puts the polar, antipolar and tetragonal crystals' r²SCAN+rVV10 energies over the monoclinic's within 2.1 meV per cation of VASP's, and within 3.5%."], "doubts": ["Some of these results are doubtful; see the notes after them."], "thickness_at_the_crystal's_density_nm": 2.13, "r²SCAN+rVV10_phase": "Of the 81 bonds that its middle has as cut, it has broken 0, and it has made 0 new. As vectors they lie 0.02 Å from the crystal's. The coordination there is 6.8. So it keeps its phase.", "energies": {"about": "The film's energy over that of its crystal and the gases, for the area of its two faces, so it's their mean. The cell takes up 6 H2O, as free molecules at 0 K.", "surface_energy_J_per_m2": {"r²SCAN+rVV10": -0.091, "r²SCAN": -0.159, "PBEsol": -0.246, "LDA": -0.512, "one-shot HSE06": -0.074}, "the_compound's_usual_phase": "monoclinic (P2₁/c)", "the_film's_energy_over_that_phase's_crystal_and_the_gases_meV_per_cation": {"r²SCAN+rVV10": 27.2, "r²SCAN": 31.0, "PBEsol": 12.5, "LDA": -50.2, "one-shot HSE06": 57.6}, "its_own_crystal's_part_of_that_meV_per_cation": {"r²SCAN+rVV10": 44.8, "r²SCAN": 61.7, "PBEsol": 60.0, "LDA": 48.6, "one-shot HSE06": 71.9}, "coverage": "8.08 × (H2O taken up) per nm²", "energy_of_the_change_from_the_bare_film_eV": {"for": "the whole cell", "r²SCAN+rVV10": -11.168, "r²SCAN": -10.212, "PBEsol": -10.027, "LDA": -12.325, "one-shot HSE06": -9.029, "methods_agree_on_the_sign": "yes"}}, "r²SCAN+rVV10_stress": {"about": "The film's stress beyond its crystal's, as the mean of its two faces. It's positive where a face would shrink, and x is along the cell's first axis.", "surface_stress_N_per_m": {"xx": -0.62, "yy": 1.19, "xy": 0.02}}, "r²SCAN+rVV10_polarisation": {"the_crystal's_bound_charge_by_formal_charges": "0.91 e on each face of the cell (39 μC/cm²), positive on the bottom", "opposite_charge_of_the_moved_ions_e": 1, "cations'_mean_shift_against_the_anions_along_x_y_and_the_normal_A": {"in_the_crystal": [0.0, 0.204, -0.203], "in_the_film's_middle": [-0.001, 0.204, -0.219]}, "about_that_shift": "The film's is the crystal's, plus the mean change in each middle cation's offset from the centre of the 8 anions that are its nearest in the unstrained crystal.", "that_shift_in_the_middle_along_the_crystal's_as_percent_of_it": 104}, "levels_eV": {"the_top's_vacuum_over_the_bottom's": {"r²SCAN+rVV10": -0.07, "r²SCAN": -0.08, "PBEsol": 0.01, "LDA": 0.07}, "about_the_edges": "Against the vacuum beside each face. The film's own edges are its last filled and first empty levels, wherever in the film they lie. The crystal's edges are those of the bulk, placed by the mean potential at the middle layers' cations, so they leave out surface states and confinement.", "the_film's_own_edges": {"r²SCAN+rVV10": {"top": {"ionisation_energy": 6.41, "electron_affinity": 1.58}, "bottom": {"ionisation_energy": 6.5, "electron_affinity": 1.67}, "gap": 4.83}, "one-shot HSE06": {"top": {"ionisation_energy": 7.19, "electron_affinity": 1.09}, "bottom": {"ionisation_energy": 7.27, "electron_affinity": 1.18}, "gap": 6.1}}, "the_crystal's_edges": {"r²SCAN+rVV10": {"top": {"ionisation_energy": 6.53, "electron_affinity": 1.52}, "bottom": {"ionisation_energy": 6.62, "electron_affinity": 1.61}, "gap": 5.01}, "one-shot HSE06": {"top": {"ionisation_energy": 7.29, "electron_affinity": 1.01}, "bottom": {"ionisation_energy": 7.37, "electron_affinity": 1.1}, "gap": 6.27}}, "change_in_the_crystal's_ionisation_energy_from_the_bare_film_as_the_faces'_mean": {"r²SCAN+rVV10": 0.13, "one-shot HSE06": 0.14, "methods_agree_on_the_sign": "yes"}}, "r²SCAN+rVV10_structure": {"about": "Coordinations are Hoppe's effective ones, with their weighted bond lengths. An anion's charge is Bader's, with its hydrogens'. A face's anions are those down to 1.2 Å under its outer layer of cations.", "space_group_within_0.05_A": "P1", "its_cut_leaves_two_like_faces": false, "the_crystal": {"coordination": 6.8, "bond_A": 2.131, "bader_charge_e": 2.66, "anions": ["4 O on 3 cations at 2.10 Å, -1.32 e", "4 O on 4 cations at 2.17 Å, -1.34 e"]}, "layers_of_cations_from_the_top": {"coordination": [6.3, 6.8, 6.8, 6.8, 6.8, 6.8, 6.8, 6.8, 6.8, 6.8, 6.9, 6.4], "bond_A": [2.109, 2.13, 2.131, 2.13, 2.131, 2.131, 2.131, 2.131, 2.131, 2.13, 2.14, 2.106], "bader_charge_e": [2.65, 2.66, 2.66, 2.66, 2.66, 2.66, 2.66, 2.66, 2.66, 2.66, 2.67, 2.66]}, "spacings_between_them_A": [1.702, 1.8, 1.773, 1.78, 1.774, 1.779, 1.771, 1.782, 1.759, 1.826, 1.669], "their_changes_from_the_crystal's_percent": [-4.2, 1.3, -0.2, 0.2, -0.2, 0.1, -0.3, 0.3, -1.0, 2.8, -6.1], "each_face's_anions_and_any_foreign_ones_inside": {"top": ["3 O on 3 cations at 2.10 Å, -1.31 e", "1 OH on 1 cation at 2.07 Å, -0.67 e", "2 OH on 2 cations at 2.20 Å, -0.71 e", "1 OH2 on 0 cations, +0.00 e", "1 OH2 on 1 cation at 2.24 Å, +0.01 e"], "bottom": ["3 O on 3 cations at 2.10 Å, -1.31 e", "2 OH on 1 cation at 2.06 Å, -0.68 e", "1 OH on 2 cations at 2.15 Å, -0.69 e", "1 OH2 on 1 cation at 2.16 Å, +0.01 e"]}, "cell_A": [[5.225, 0.0, 0.0], [0.0, 7.108, 0.0], [0.0, 0.0, 38.8]], "fractional_positions": {"H": "0.4551 0.6134 0.8195; 0.8857 0.3514 0.8140; 0.5867 0.1013 0.8139; 0.7563 0.5953 0.8127; 0.0747 0.4803 0.7948; 0.8170 0.9883 0.7756; 0.1683 0.9323 0.7687; 0.5208 0.6332 0.2348; 0.4468 0.0797 0.2198; 0.6577 0.8919 0.2108; 0.9053 0.7607 0.2007; 0.9649 0.4701 0.1805", "O": "0.9883 0.4672 0.8173; 0.5941 0.6723 0.8072; 0.6634 0.1932 0.7989; 0.3533 0.9562 0.7694; 0.2671 0.4903 0.7586; 0.8561 0.8918 0.7583; 0.7414 0.4540 0.7481; 0.1287 0.2055 0.7245; 0.2276 0.7482 0.7127; 0.6316 0.1360 0.7105; 0.7342 0.7162 0.7043; 0.3660 0.4612 0.6796; 0.8660 0.3902 0.6662; 0.2620 0.0008 0.6658; 0.7605 0.9613 0.6573; 0.1281 0.7128 0.6332; 0.2333 0.2539 0.6200; 0.6275 0.6385 0.6200; 0.7340 0.2146 0.6122; 0.3681 0.9637 0.5876; 0.2620 0.5052 0.5742; 0.8662 0.8905 0.5740; 0.7620 0.4653 0.5666; 0.1274 0.2145 0.5420; 0.2332 0.7567 0.5284; 0.6285 0.1420 0.5283; 0.7336 0.7159 0.5206; 0.3674 0.4658 0.4962; 0.2613 0.0082 0.4826; 0.8668 0.3924 0.4826; 0.7613 0.9673 0.4748; 0.1272 0.7170 0.4505; 0.6288 0.6441 0.4369; 0.2341 0.2594 0.4368; 0.7339 0.2180 0.4290; 0.3696 0.9675 0.4051; 0.2620 0.5118 0.3911; 0.8685 0.8942 0.3908; 0.7599 0.4695 0.3835; 0.1222 0.2181 0.3602; 0.2351 0.7657 0.3449; 0.6217 0.1416 0.3447; 0.7341 0.7210 0.3375; 0.3637 0.4694 0.3135; 0.8644 0.3918 0.3017; 0.2522 0.0202 0.2993; 0.7520 0.9669 0.2903; 0.1279 0.7218 0.2672; 0.6138 0.6065 0.2557; 0.2537 0.2709 0.2529; 0.7662 0.2234 0.2450; 0.3734 0.9554 0.2231; 0.8487 0.8899 0.2080; 0.9918 0.5441 0.2008", "Hf": "0.4692 0.2407 0.7531; 0.5266 0.7034 0.7504; 0.0239 0.4838 0.7115; 0.9642 0.9721 0.7043; 0.4622 0.7373 0.6633; 0.5303 0.2253 0.6598; 0.0312 0.9923 0.6171; 0.9647 0.4744 0.6145; 0.4649 0.2438 0.5716; 0.5302 0.7254 0.5683; 0.0307 0.4946 0.5260; 0.9644 0.9771 0.5225; 0.4640 0.7462 0.4801; 0.5303 0.2283 0.4766; 0.0311 0.9977 0.4343; 0.9646 0.4789 0.4312; 0.4646 0.2468 0.3882; 0.5321 0.7311 0.3854; 0.0334 0.5003 0.3437; 0.9567 0.9854 0.3392; 0.4550 0.7550 0.2981; 0.5367 0.2362 0.2906; 0.0442 0.0136 0.2515; 0.9837 0.4698 0.2512"}}, "notes_on_the_results": {"doubts": ["The bare film that its change counts from is only metastable, 0.36 J/m² over one that has left the phase, in r²SCAN+rVV10.", "Some of its molecules are on no cation, and can turn at little cost, so its levels and the vacuum's step are those of just one of many nearly tied arrangements."]}, "run_times": ["a crystal's r²SCAN+rVV10 relaxation in VASP, with steps from PET-MAD (12 atoms): 430 s on 8 vCPUs (AMD EPYC).", "a search of the faces with the learned potential PET-MAD, 5 runs (72 to 90 atoms): 330 to 994 s each on 16 vCPUs (AMD EPYC, Intel Xeon).", "a film's r²SCAN+rVV10 relaxation in VASP, with steps from PET-MAD, 17 runs (72 to 90 atoms): 694 to 5,022 s each on 16 vCPUs (AMD EPYC, Intel Xeon).", "relaxations with the learned potential PET-MAD, 5 runs (72 to 90 atoms): 46 to 126 s each on 8 vCPUs (AMD EPYC, Intel Xeon).", "a film's single points in VASP, in r²SCAN+rVV10, r²SCAN, PBEsol and the LDA, with Bader's charges by critic2, 2 runs (72 to 90 atoms): 1,521 to 2,604 s each on 16 vCPUs (AMD EPYC, Intel Xeon).", "a film's one-shot HSE06 single point in VASP, after one in r²SCAN+rVV10 (90 atoms): 988 s on 32 vCPUs (Intel Xeon).", "a crystal's single points in VASP, in r²SCAN+rVV10, r²SCAN, PBEsol and the LDA, with Bader's charges by critic2, 2 runs (12 atoms): 138 to 257 s each on 8 vCPUs (AMD EPYC, Intel Xeon).", "a crystal's one-shot HSE06 single point in VASP, after one in r²SCAN+rVV10, 3 runs (12 atoms): 124 to 135 s each on 8 vCPUs (AMD EPYC, Intel Xeon).", "a crystal's r²SCAN+rVV10 relaxation in VASP, with steps from PET-MAD (12 atoms): 473 s on 16 vCPUs (AMD EPYC).", "a crystal's single points in VASP, in r²SCAN+rVV10, r²SCAN, PBEsol and the LDA, with Bader's charges by critic2 (12 atoms): 176 s on 16 vCPUs (AMD EPYC).", "a film's one-shot HSE06 single point in VASP, after one in r²SCAN+rVV10 (72 atoms): 1,988 s on 16 vCPUs (AMD EPYC).", "a molecule's r²SCAN+rVV10 relaxation in VASP, and its single points in the other functionals (3 atoms): 457 s on 16 vCPUs (AMD EPYC)."]}